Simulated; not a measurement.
{"formula": "Ca2MgRu2", "space_group": "Immm", "property": "orbital make-up of the electronic states", "method": {"name": "r²SCAN, with Löwdin's projections of the states", "program": "our DFT code", "known_error": "In our tests on 61 crystals, our DFT code and VASP agreed within 0.05 eV on a centre and 1 point on a share nine times in ten, but another choice of orbitals often changes a share by 10 to 60% of itself, and typically moves a centre by 0.1 eV, or by 0.3 for an early metal's d and 0.7 for a metal's p."}, "notes": ["Our DFT code projects the states on free atoms' orbitals, made orthogonal by Löwdin's method, and our own script averages over energy, so counts and shares are approximate.", "A shell's centre is the mean energy of the middle 80% of its filled states, over all its element's atoms, and its marks are the means around their 10% and 90% points. Its count includes its share of the bonds, so a formally empty shell has one too.", "Energies are from the Fermi level, and states are counted down to −12 eV. A shell may have gaps between its marks, so its centre is a mean and needn't be a level. Weight in a distant band can pull a mark far out, and the centre too.", "Densities of states are of both spins, and are converged to about 5%, except beside narrow peaks and in dips. Those at the Fermi level are averaged over about 0.1 eV, so beside a steep edge they take in its tail.", "The rest of the states lies in shells that aren't named, such as most elements' outer s, or in no orbital, as between the atoms. Most metals' empty p shells aren't projected on, so their neighbours' counts and shares take in part of that weight.", "The empty d shell of Ca is projected on for the shares, and not for the counts.", "The d shell of Ca is wide enough to take in part of the neighbours' states, so its weight at the Fermi level can be too high."], "structure": {"cell": {"a": 4.689, "b": 4.959, "c": 9.393}, "sites": [["Ca", "4i", 0, 0, 0.2994], ["Mg", "2b", 0, 0.5, 0.5], ["Ru", "4g", 0, 0.2585, 0]], "relaxed_in": "r²SCAN", "starting_structure": "a calculated one from the Alexandria database"}, "values": {"filled_shells": {"Ru 4d": {"electrons_per_atom": 7.9, "centre_eV": -1.87, "lower_mark_eV": -3.5, "upper_mark_eV": -0.6}}, "states_at_the_fermi_level_per_eV_per_atom": 0.32, "mean_states_per_eV_per_atom_in_ranges_from_the_fermi_level": {"−1.5 to 0 eV": 1.11, "−0.3 to 0 eV": 0.31, "0 to 0.3 eV": 0.33, "0 to 1.5 eV": 0.68}, "shares_at_the_fermi_level_percent": {"Ru 4d": 48, "Ca 3d": 21, "the rest": 31}, "states_at_the_fermi_level_per_eV_per_atom_of_its_element": {"Ca 3d": 0.17, "Ru 4d": 0.38}}, "ground_state": {"method": "r²SCAN", "program": "our DFT code", "energy_above_hull_meV_per_atom": 68, "magnetic_order": "none"}, "notes_on_the_results": {"notes": ["Within 1.5 eV of the Fermi level the density of states, per eV and atom and averaged over about 0.1 eV, is highest (1.67) at −0.85 eV. It stays above half of that from −2.53 to −0.43 eV, which reaches beyond those 1.5 eV. Within 1.5 eV of the Fermi level it is lowest (0.31) at −0.15 eV."]}, "run_times": {"this_property": ["Our DFT code, r²SCAN single point with density of states, 2 runs (5 atoms, 9×9×9 k-mesh, 16×16×16 k-mesh for the density of states): 11 to 13 s each on 16 vCPUs (AMD EPYC).", "Of these, the runs added for the analysis of the shells (methods run: r²SCAN) used 3.5 vCPU-minutes.", "Of these, the runs added for the analysis of the Fermi level (methods run: r²SCAN) used 2.9 vCPU-minutes.", "A calculation may also rest on runs that weren't added for it."]}}